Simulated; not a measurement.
{"formula": "MgPd14Al", "space_group": "P4/mmm", "property": "orbital make-up of the electronic states", "method": {"name": "r²SCAN, with Löwdin's projections of the states", "program": "our DFT code", "known_error": "In our tests on 61 crystals, our DFT code and VASP agreed within 0.05 eV on a centre and 1 point on a share nine times in ten, but another choice of orbitals often changes a share by 10 to 60% of itself, and typically moves a centre by 0.1 eV, or by 0.3 for an early metal's d and 0.7 for a metal's p."}, "notes": ["Our DFT code projects the states on free atoms' orbitals, made orthogonal by Löwdin's method, and our own script averages over energy, so counts and shares are approximate.", "A shell's centre is the mean energy of the middle 80% of its filled states, over all its element's atoms, and its marks are the means around their 10% and 90% points. Its count includes its share of the bonds, so a formally empty shell has one too.", "Energies are from the Fermi level, and states are counted down to −12 eV, or −17 for Al 3p. A shell may have gaps between its marks, so its centre is a mean and needn't be a level. Weight in a distant band can pull a mark far out, and the centre too.", "Densities of states are of both spins, and are converged to about 5%, except beside narrow peaks and in dips. Those at the Fermi level are averaged over about 0.1 eV, so beside a steep edge they take in its tail.", "The rest of the states lies in shells that aren't named, such as most elements' outer s, or in no orbital, as between the atoms. Most metals' empty p shells aren't projected on, so their neighbours' counts and shares take in part of that weight."], "structure": {"cell": {"a": 5.529, "c": 7.772}, "sites": [["Mg", "1a", 0, 0, 0], ["Pd", "1b", 0, 0, 0.5], ["Pd", "1d", 0.5, 0.5, 0.5], ["Pd", "2e", 0, 0.5, 0.5], ["Pd", "2f", 0, 0.5, 0], ["Pd", "8r", 0.2523, 0.2523, 0.2448], ["Al", "1c", 0.5, 0.5, 0]], "relaxed_in": "r²SCAN", "starting_structure": "a calculated one from the Alexandria database"}, "values": {"filled_shells": {"Pd 4d": {"electrons_per_atom": 9.3, "centre_eV": -2.58, "lower_mark_eV": -4.6, "upper_mark_eV": -0.6}, "Al 3p": {"electrons_per_atom": 2.0, "centre_eV": -3.91, "lower_mark_eV": -5.5, "upper_mark_eV": -1.3}}, "states_at_the_fermi_level_per_eV_per_atom": 1.11, "mean_states_per_eV_per_atom_in_ranges_from_the_fermi_level": {"−1.5 to 0 eV": 1.63, "−0.3 to 0 eV": 1.43, "0 to 0.3 eV": 0.75, "0 to 1.5 eV": 0.39}, "shares_at_the_fermi_level_percent": {"Pd 4d": 92, "Al 3p": 1, "the rest": 7}, "states_at_the_fermi_level_per_eV_per_atom_of_its_element": {"Pd 4d": 1.17, "Al 3p": 0.16}}, "ground_state": {"method": "r²SCAN", "program": "our DFT code", "energy_above_hull_meV_per_atom": 16, "magnetic_order": "none"}, "notes_on_the_results": {"notes": ["Within 1.5 eV of the Fermi level the density of states, per eV and atom and averaged over about 0.1 eV, is highest (2.15) at −1.45 eV. Within 1.5 eV of the Fermi level it is lowest (0.24) at the upper end of that range."]}, "run_times": {"this_property": ["Our DFT code, r²SCAN single point with density of states (16 atoms, 245 k-points, 1,296-point k-mesh for the density of states): 39 s on 16 vCPUs (Intel Xeon)."]}}